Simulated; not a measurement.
{"formula": "MgSiO3", "space_group": "Pbcn", "property": "lattice thermal conductivity", "of": {"temperature_K": 600}, "method": {"name": "the phonons' Boltzmann equation with three-phonon, four-phonon and isotope scattering, and wave-like tunnelling between branches, on forces from r²SCAN", "program": "The DFT code, phono3py 4.13 and FourPhonon 1.3, with our own scripts for the force constants", "known_error": "In our test of r²SCAN near 300 K on 44 crystals that are bonded in three dimensions, it lay typically 13% above single crystals' measured values and 50% above polycrystals', and one in ten was off by a factor of 2."}, "notes": ["The conductivity is a mean over directions, for the perfect lattice as it is at 0 K, whether or not that survives to this temperature.", "The force constants were fitted to the forces in 36 randomly displaced supercells, with Born charges found by perturbation theory with r²SCAN.", "The strongest bonds set the cubic forces' share, which says little of a loosely held atom.", "The carriers' medians are weighted by the heat that each mode carries, and that of the free path needn't be the product of the other two. These medians follow whichever modes still carry the heat, so more scattering can raise them.", "The carriers' speed along a direction is only its part that way, and the figures that name no direction are of the mean.", "Branches are counted from the lowest at each wavevector.", "The phonons' mesh has 105 wavevectors, and a listed mode's share of the heat is that of all its equivalent wavevectors together. The modes nearest Γ also stand for the longer waves that the mesh misses, so their shares, and those of the lowest frequencies, depend on the mesh. The four-phonon rates are sampled at random, so the lifetime and share of a mode that is scattered mostly that way can be far off.", "Tunnelling between branches is in the conductivity, and is left out of the shares of the heat and of the medians.", "An element's sites are numbered in the order in which the structure lists them.", "Wavevectors q are in the reciprocal axes of the conventional cell.", "The remaining notes are on the crystal's structure and ground state.", "A real form can lie above another if it is made at high pressure or temperature. DFT can also misrank two forms, as r²SCAN puts rutile above anatase, and hcp Co above bcc.", "The gap in r²SCAN is typically 20 to 30% too narrow, by our tests."], "caution": "The crystal's structure or ground state is in some doubt; see the notes after the results.", "structure": {"cell": {"a": 9.264, "b": 8.727, "c": 5.318}, "sites": [["Mg", "4c", 0, 0.0962, 0.25], ["Mg", "4c", 0, 0.7372, 0.25], ["Si", "8d", 0.2078, 0.4088, 0.0662], ["O", "8d", 0.1181, 0.0939, 0.5783], ["O", "8d", 0.123, 0.2502, 0.0696], ["O", "8d", 0.1505, 0.5247, 0.2899]], "relaxed_in": "r²SCAN", "starting_structure": "a calculated one from the Materials Project"}, "values": {"conductivity_W_per_m_K": 3.1, "conductivity_by_axis_W_per_m_K": {"a": 2.1, "b": 2.3, "c": 5.0}, "isotopically_pure_conductivity_W_per_m_K": 3.2, "conductivity_in_100_nm_grains_W_per_m_K": 3.0, "conductivity_by_axis_within_one_100_nm_grain_W_per_m_K": {"a": 2.1, "b": 2.1, "c": 4.7}, "frequency_below_which_heat_is_carried_in_100_nm_grains_cm-1": {"50%": 138, "90%": 513}, "percent_of_heat_by_the_lowest_three_branches_in_100_nm_grains": 37, "lattice_thermal_diffusivity_mm2_per_s": 0.94, "isochoric_heat_capacity_MJ_per_m3_K": 3.35, "heat_carriers": {"median_free_path_nm": 3.6, "median_speed_km_per_s": 3.8, "median_lifetime_ps": 0.98, "percent_of_heat_capacity_that_carries_half_the_heat": 1.7}, "heat_carriers_along_the_best_direction": {"median_speed_km_per_s": 3.4, "median_lifetime_ps": 0.87, "percent_of_heat_capacity_that_carries_half_the_heat": 1.5}, "heat_carriers_along_the_worst_direction": {"median_speed_km_per_s": 2.5, "median_lifetime_ps": 1.1, "percent_of_heat_capacity_that_carries_half_the_heat": 0.64}, "frequency_below_which_heat_is_carried_cm-1": {"50%": 123, "90%": 495}, "percent_of_heat_by_frequency_cm-1": {"0 to 100": 41, "100 to 200": 27, "200 to 300": 13, "300 to 400": 6, "400 to 500": 4, "500 to 600": 3, "600 to 700": 2, "700 to 800": 1, "over 800": 4}, "percent_of_heat_by_branch": {"1": 17, "2": 16, "3": 8, "4": 8, "5": 4, "6": 2, "7 to 120": 45}, "modes_that_carry_the_most_heat": [{"branch": 1, "at": "q = (0, 0, 1/7)", "equivalent_wavevectors": 2, "frequency_cm-1": 40, "speed_km_per_s": 4.7, "lifetime_ps": 9.1, "percent_of_heat": 3.2}, {"branch": 4, "at": "q = (0, 1/5, 1/7)", "equivalent_wavevectors": 4, "frequency_cm-1": 98, "speed_km_per_s": 7.2, "lifetime_ps": 2.3, "percent_of_heat": 3.1}, {"branch": 3, "at": "q = (0, 1/5, 0)", "equivalent_wavevectors": 2, "frequency_cm-1": 54, "speed_km_per_s": 6.9, "lifetime_ps": 4.9, "percent_of_heat": 2.9}, {"branch": 2, "at": "q = (1/3, 0, 1/7)", "equivalent_wavevectors": 4, "frequency_cm-1": 78, "speed_km_per_s": 5.1, "lifetime_ps": 3.2, "percent_of_heat": 2.8}, {"branch": 1, "at": "q = (0, 1/5, 1/7)", "equivalent_wavevectors": 4, "frequency_cm-1": 52, "speed_km_per_s": 4.0, "lifetime_ps": 6.3, "percent_of_heat": 2.7}, {"branch": 2, "at": "q = (0, 0, 1/7)", "equivalent_wavevectors": 2, "frequency_cm-1": 48, "speed_km_per_s": 5.2, "lifetime_ps": 6.3, "percent_of_heat": 2.7}, {"branch": 3, "at": "q = (0, 0, 1/7)", "equivalent_wavevectors": 2, "frequency_cm-1": 75, "speed_km_per_s": 7.5, "lifetime_ps": 2.7, "percent_of_heat": 2.4}, {"branch": 2, "at": "q = (0, 1/5, 0)", "equivalent_wavevectors": 2, "frequency_cm-1": 40, "speed_km_per_s": 5.0, "lifetime_ps": 6.8, "percent_of_heat": 2.1}], "heat_capacity_weighted_anharmonic_linewidth_percent_of_frequency": 3.5, "cubic_forces_at_classical_thermal_displacements_percent_of_harmonic": 19, "four_phonon_percent_of_heat_carrying_phonons_scattering": 15, "tunnelling_percent_of_conductivity": 36}, "ground_state": {"method": "r²SCAN", "program": "dft", "energy_above_hull_meV_per_atom": 6, "magnetic_order": "none"}, "notes_on_the_results": {"notes": ["The conductivity would be 13% higher without four-phonon scattering, and 1% lower in the relaxation-time approximation.", "Our own correction for the longest sound waves, which phono3py's mesh samples poorly, gives 8% of the conductivity.", "The grains' walls are taken to scatter every phonon. The conductivity in grains includes 1.1 W/(m K) of tunnelling, which was calculated again with the walls' scattering added to the modes' widths. The values by axis within one grain include tunnelling.", "Tunnelling isn't calculated again for the mean values without four-phonon scattering and with one isotope of each element, but is held at 1.1 W/(m K).", "By the fitted force constants, the lowest optical mode at Γ is 80 cm⁻¹, with 63% of its kinetic energy on O (34% on O2 and 23% on O3), 25% on Si and 13% on Mg (12% on Mg2); and the lowest mode of the waves that double the cell, at q = (1/2, 0, 0), is 68 cm⁻¹, moving the atoms mostly along c, with 54% of its kinetic energy on O (31% on O3 and 12% on O1), 28% on Si and 18% on Mg. A mode can be low because its atoms are heavy, so these shares needn't show which atom is held most loosely.", "A separate calculation of its harmonic spectrum, by frozen waves, found no imaginary mode at its own wavevectors.", "The remaining notes are on the crystal's structure and ground state.", "The crystal's relaxation moved far from the starting structure.", "The crystal lies 6 meV per atom above another structure of this formula, a measured one (COD 1548551) in space group P2_1/c."]}, "run_times": {"this_property": ["Drawing of randomly displaced supercells: 3 s on 4 vCPUs (AMD EPYC).", "r²SCAN single point, 40 runs: from 7 s (120 atoms, 3 k-points) to 45 s (200 atoms, 2 k-points) on 16 vCPUs, summing to 10 min.", "r²SCAN DFPT permittivity and Born charges with their ground state (40 atoms, 24 k-points, further k-points of its own for the field's response): 17 s on 16 vCPUs (AMD EPYC).", "phono3py and FourPhonon, phonon Boltzmann transport with three-phonon scattering and randomly sampled four-phonon processes, after a fit of force constants to given forces (40 atoms, 105 three-phonon q-points): 8.3 min on 16 vCPUs (AMD EPYC).", "Together these used 5.0 vCPU-hours."]}}